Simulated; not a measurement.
{"formula": "Ag4Te3Se2", "space_group": "C2/m", "property": "relaxed structure and formation energy", "method": {"name": "r²SCAN+rVV10", "program": "dft"}, "notes": ["DFT took every step of the relaxation. No distortion of lower symmetry was looked for, except any that an order of spins or orbitals brings, so the crystal may be unstable against one.", "The values with spin–orbit coupling rest on a further run, with no atom moved. All the others leave it out.", "The hull is built from a list of measured and predicted phases of these elements, in the same method. Most of those were relaxed by a learned potential and then loosely by DFT, which in a few left the potential's cell as it was.", "In our tests the cohesive energies of 22 transition metals missed by 0.4 eV per atom on average, and a compound carries its elements' errors in proportion.", "The states at the Fermi level are averaged over about 0.1 eV.", "A label such as Ag1 counts that element's sites, in the structure's order.", "The formation energy is relative to fcc Ag, trigonal Te and trigonal Se.", "Our list of phases has no other structure of this formula, so none was compared."], "caution": "Some of these results are doubtful; see the notes after them.", "values": {"formation_energy_eV_per_atom": 0.054, "energy_above_hull_meV_per_atom": 137, "cohesive_energy_eV_per_atom": 2.79, "band_gap_eV": 0.0, "states_at_fermi_level_per_eV_per_atom": 0.25, "unenhanced_sommerfeld_coefficient_mJ_per_K2_per_mol_of_atoms": 0.59, "density_g_per_cm3": 6.75, "volume_Å3_per_atom": 26.59, "magnetic_order": "none", "formation_energy_with_spin_orbit_eV_per_atom": 0.057, "band_gap_with_spin_orbit_eV": 0.0, "states_at_fermi_level_with_spin_orbit_per_eV_per_atom": 0.26, "dimensions_of_bonding": 3, "is_polar": false, "nearest_neighbours_Å": {"Te–Se": 2.58, "Ag–Se": 2.59, "Ag–Te": 2.69}, "neighbours": {"Ag1": "3 Se (1 at 2.59 and 2 at 2.74 Å), 1 Te at 2.69 Å and 1 Ag at 2.94 Å [AgSe₃Te, with angles of 91, 93, 107 and 172°]", "Ag2": "6 Te (4 at 2.83 to 2.88 and 2 at 3.26 to 3.65 Å) and 2 Ag at 3.26 Å [distorted AgTe₆ trigonal prism]", "Te1": "6 Ag (4 at 2.88 and 2 at 3.65 Å) and 2 Te at 3.43 Å", "Te2": "1 Se at 2.58 Å, 4 Ag (1 at 2.69, 2 at 2.83 and 1 at 3.26 Å) and 1 Te at 3.43 Å", "Se": "1 Te at 2.58 Å and 3 Ag (1 at 2.59 and 2 at 2.74 Å)"}, "lowest_mixture_of_other_formulas": [{"formula": "Ag2Se", "space_group": "P2_12_12_1", "share_of_atoms": 0.667, "formation_energy_eV_per_atom": -0.125, "structure_is_from": "the Materials Project"}, {"formula": "Te", "share_of_atoms": 0.333}], "energy_above_that_mixture_meV_per_atom": 137}, "structure": {"cell": {"a": 10.527, "b": 4.4, "c": 11.207, "beta": 112.79}, "sites": [["Ag", "4i", 0.0954, 0, 0.4328], ["Ag", "4i", 0.6311, 0, 0.9273], ["Te", "2a", 0, 0, 0], ["Te", "4i", 0.1457, 0, 0.7738], ["Se", "4i", 0.3073, 0, 0.6498]], "relaxed_in": "r²SCAN+rVV10", "before_relaxation": {"source": "a calculated one from the Alexandria database", "space_group": "C2/m", "cell": {"a": 11.497, "b": 4.654, "c": 11.02, "beta": 99.36}, "sites": [["Ag", "4i", 0.2018, 0, 0.4302], ["Ag", "4i", 0.4926, 0, 0.8471], ["Te", "2a", 0, 0, 0], ["Te", "4i", 0.0336, 0, 0.7143], ["Se", "4i", 0.262, 0, 0.6839]]}}, "notes_on_the_results": {"notes": ["The crystal's relaxation moved far from the starting structure.", "Through its 3 Se, Ag1 shares edges with 2 Ag, and corners with 2 Ag (Ag–Se–Ag 107°). That count leaves out Te.", "Started from a learned potential's guess instead, DFT relaxes the crystal into another form, which isn't clearly lower.", "No lower state came from starting with parallel spins.", "Its electrons could fill whole bands, but these overlap the next by at least 0.86 eV."], "on_the_method": {"known_error": "On compounds with a large volume per atom in our tests, it missed measured formation enthalpies by 0.06 eV per atom and volumes by 1.7% on average. Its competing phases and elements may have used any of our builds. Put on one zero, their energies agreed within 0.13 meV per atom in nine of ten, but about one magnetic run in fifty ended in another state."}}, "run_times": {"relaxation_and_ground_state": ["The learned potential PET-MAD, first guess at the structure, which DFT may not use (9 atoms): 10 s on 4 vCPUs (AMD EPYC).", "r²SCAN+rVV10 single point, 4 runs (9 atoms): from 14 s (120 k-points, light settings) to 17 s (30 k-points, spin-polarised) on 4 vCPUs (AMD EPYC), summing to 61 s.", "r²SCAN+rVV10 single point, 6 runs (9 atoms): from 8 s (120 k-points, spin-polarised, light settings) to 15 s (384 k-points) on 16 vCPUs (AMD EPYC), summing to 68 s.", "r²SCAN+rVV10 relaxation, 6 runs (9 atoms): from 12 s (100 k-points, 4 steps) to 37 s (144 k-points, 15 steps) on 16 vCPUs (AMD EPYC), summing to 2.6 min.", "r²SCAN+rVV10 single point with band energies (9 atoms, 200 k-points, bands at 278 k-points): 24 s on 16 vCPUs (AMD EPYC).", "r²SCAN+rVV10 single point with density of states (9 atoms, 100 k-points, 800-point k-mesh for the density of states): 17 s on 16 vCPUs (AMD EPYC).", "r²SCAN+rVV10+SOC single point with density of states (9 atoms, 100 k-points, 800-point k-mesh for the density of states): 44 s on 16 vCPUs (AMD EPYC).", "Together these used 87 vCPU-minutes."]}}